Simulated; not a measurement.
{"property": "core-level binding energies and their shifts (XPS)", "surface": "fluorinated monoclinic HfO₂(001), with 7.6 bridging F per nm²", "species": "ClF3 (chlorine trifluoride), after a reaction on the surface. It is split into ClF2 (bonded to the surface's O) and F (bonded to the surface's Hf). Within the adsorbate 1 Cl–F bond opened.", "structure_from": "r²SCAN+rVV10 in our DFT code relaxed it, after a search with a learned potential. That search was for the whole adsorbate and met this product on the way, so other products may lie lower, and the barrier to it wasn't calculated. In that functional it lies at -1.83 eV from the clean slab and the free adsorbate.", "series": ["Core levels of the products of the adsorption of fluorinating gases on fluorinated monoclinic HfO₂(001), with 7.6 bridging F per nm², changing the gas", "Core levels of the products of the adsorption of the compounds MF3 on fluorinated monoclinic HfO₂(001), with 7.6 bridging F per nm², changing the central atom M", "Core levels of the products of the adsorption of ClF3 on monoclinic HfO₂(001), changing how the surface is ended"], "slab": "The slab was cut from the bulk crystal, with 4 trilayers, of which the lowest is held. Water was split on it, at places that were sought with the learned potential PET-MAD and ranked in r²SCAN+rVV10, and each OH was then replaced by F. Its back has the same ending, which is held too. Here its cell has 19 F, 56 O, 32 Hf and Cl in all, on 1.06 nm², which makes 0.95 of the added species per nm². A form in which half of the F have changed places with O is lower by about 0.01 eV for each F. The clean face is metastable, as a rearranged form of a slab of 104 atoms lies about 0.2 eV lower in r²SCAN+rVV10.", "definition": "A binding energy is the energy that takes one electron out of that atom's core shell, with the other electrons relaxed and the nuclei held, as in the main line of an X-ray photoelectron spectrum (XPS). It counts from the clean face's vacuum level, with the substrate's own lines held where they are on the clean face, as spectra are aligned in practice. A measured spectrum counts from the sample's Fermi level, and so lies several eV lower, so it's the distances between the lines here, the substrate's included, that compare with one. A shift is this line less the other, so that a positive one is a higher binding energy. Its initial-state part is the change in the depth of the shell's Kohn–Sham level without a hole, and its final-state part is the rest, which is negative where the hole is better screened. Satellites, multiplets and vibrations are left out.", "method": "Plane-wave PAW DFT in VASP 6.6.1, in r²SCAN, HSE06 and PBEsol, all on that one structure, with a cutoff of 450 eV, real-space projectors, Gaussian smearing of 0.05 eV, the Γ point, and the Coulomb kernel cut off across the vacuum. The PAW files are F, O, Hf_sv_GW and Cl_GW. Each energy is the difference of two self-consistent total energies, with and without the hole (ΔSCF). The hole is spherical and has no spin, and the rest of the core is frozen. The runs have no spin. The electron leaves the slab. Our own classical correction turns the thin slab, with a hole in every cell, into a thick solid with one hole. It treats the hole as a charge in a layered dielectric (after Komsa and Pasquarello, Phys. Rev. Lett. 110, 095505, 2013), whose permittivity is the slab's own answer to a field in r²SCAN. With a hole the bands' fillings are held, with few or no empty bands, so VASP's warnings of too few bands and of their order are expected. The energy is minimised until a step gains under 3 meV, or for at most 16 steps (twice, if those still gain over 30), in PBEsol from the ground state's orbitals, and then in each other functional from the last one's. That aims at the state which grows out of the ground state, though where the hole pulls an empty level down, electrons can drift into it. Charges are Bader's, from critic2, and count the hole's own. They're only a rough guide to a shift, since a hole makes its atom's basin swell, and the border between two atoms of one element moves easily. So a species' gain of Bader electrons overstates what the hole draws from the slab, most of all where its atom is bonded to the surface. A bond here is a distance within about 0.4 Å of the sum of two covalent radii.", "scale": "The calculation gives only differences, so each functional is made to match one measured line of each element, which no shift depends on: Cl 2p3/2 at 207.39 eV in HCl gas (as given by Beach, 1985); F 1s at 694.31 eV in HF gas (as given by Beach, 1985); Hf 4f7/2 at 14.2 eV from the Fermi level in hafnium (as given by the X-Ray Data Booklet), with HSE06 made to match r²SCAN on HfCl4 gas instead; O 1s at 539.9 eV in H2O gas (as given by Ozaki et al., 2016). ", "known_errors": "Our lab check was on OH, water and small molecules on oxides, half of them on TiO₂. r²SCAN missed 14 measured shifts between two lines of one element in one sample by 0.30 eV on average, or 11% of their mean size (HSE06 by 0.31 eV and PBEsol by 0.29 eV), and by 1.1 at most, and had the right sign in 14 of the 14 of 0.2 eV or more. It missed 4 distances between lines of unlike elements by 0.34 eV on average, or 0.16% (HSE06 by 0.26 eV and PBEsol by 0.53 eV), and by 0.5 at most. That met our own marks. It had no case like this one, with such a species on this sort of substrate, so these values' errors may be larger. A transition metal's own line in a compound is less sure: r²SCAN missed 6 measured shifts of Ti, Cr, Fe and Co between gases by 0.45 eV on average, or 18% (HSE06 by 0.30 eV). The scale of Hf is set in a metallic crystal, and carries over to other materials less well. On such scales r²SCAN's binding energies of gases were off from measurements by -0.1 to +0.1 eV for Sn, -1.2 to -0.3 eV for Ti, -1.1 to -0.3 eV for Cr, +0.3 to +0.4 eV for Fe and +0.2 to +0.9 eV for Co (at most 0.3%), and no other element was tested. A distance between such a line and another element's has that error too, and shifts between like compounds should be surer. On the molecules by which we chose the PAW files, r²SCAN's shifts differed on average from those of all-electron PySCF, whose whole core relaxes, by 0.09 eV for Cl (3%; 7 molecules; 0.03 eV in the final-state part alone), 0.03 eV for F (3%; 8 molecules; 0.01 eV in the final-state part alone), 0.04 eV for Hf (2%; 3 molecules; 0.25 eV in the final-state part alone) and 0.03 eV for O (2%; 8 molecules; 0.05 eV in the final-state part alone). In tests on a few insulators and semiconductors, a line moved by 0.03 eV on average and 0.16 at most with the holes twice as far apart, at the same coverage (21 holes, in PBEsol); by 0.03 eV on average and 0.10 at most with a thicker slab (9 holes, in PBEsol); by 0.01 eV on average and 0.08 at most with a finer k-mesh (15 holes, in PBEsol); by 0.03 eV on average and 0.13 at most with a cutoff of 600 eV and exact projectors (9 holes, in r²SCAN). Between our thin slabs of one compound, the distance of the substrate's own lines from each other varies by up to about 0.4 eV (0.7 in SrTiO₃). No shift of a surface species from a free molecule was checked against measurements, and such a one also has the error of the face's vacuum level. The lines are for this coverage, and include the field of the species in the other cells. In three PBEsol tests outside metals, a quarter of the coverage moved a line by 0.14 to 0.37 eV, or 14 to 27% of the species' change to the vacuum level. A line also depends on its structure: bonds 0.02 Å shorter moved one molecule's Hf 4f by 0.22 eV.", "substrate": {"about": "Its own lines are of a hole on one atom near the clean slab's middle, which is only 5 Å under its outermost atoms, moved by their initial-state shifts to the mean of that element's atoms there.", "binding_energy_eV": {"Hf 4f7/2": {"r²SCAN": 22.56, "HSE06": 22.59, "PBEsol": 22.15}, "O 1s": {"r²SCAN": 536.44, "HSE06": 536.48, "PBEsol": 536.52}}, "standard_deviation_of_those_atoms'_levels_in_r²SCAN_eV": {"Hf": 0.04, "O": 0.17}, "electronic_permittivity_in_the_slab's_middle_in_r²SCAN": 4.3, "change_of_the_vacuum_level_from_the_clean_face's_in_r²SCAN_eV": 0.45}, "lines": [{"line": "Cl 2p3/2", "atom": "Cl1", "which_is": "Cl in ClF2, bonded to 2 F, and to O of the surface", "atoms_like_it_with_itself": 1, "bond_lengths_ang": {"F": [1.65, 1.71], "surface O": [1.85]}, "height_over_the_clean_face's_outermost_heavy_atom_ang": 1.6, "rerun": "So r²SCAN and HSE06 were run again from r²SCAN's own ground state, which stops sooner, with less of that transfer, and those are the values here. Where a transfer is real, the first value may be the better one. PBEsol's correction for the images takes the new dipole too. At first r²SCAN gave 209.80 eV.", "doubt": "Its energy was slow to settle, probably as electrons drifted into a level that the hole pulls down. So every functional's value may include some or all of that transfer, and a measured line may be split, or lie higher. ", "binding_energy_eV": {"r²SCAN": 210.21, "HSE06": 210.72, "PBEsol": 209.92}, "shifts": [{"from": "free ClF3's Cl bonded to 3 F", "eV": {"r²SCAN": -2.57, "HSE06": -2.4, "PBEsol": -2.66}, "initial-state_part_in_r²SCAN_eV": -0.32, "final-state_part_in_r²SCAN_eV": -2.25}], "in_r²SCAN": {"bader_charge_without_and_with_the_hole_e": [1.24, 1.21], "species'_gain_of_bader_electrons_with_the_hole": 0.47, "correction_for_the_hole's_images_already_included_eV": 3.26}}, {"line": "F 1s", "atom": "F2", "which_is": "F, bonded to Hf of the surface", "atoms_like_it_with_itself": 1, "bond_lengths_ang": {"surface Hf": [1.97]}, "height_over_the_clean_face's_outermost_heavy_atom_ang": 0.9, "binding_energy_eV": {"r²SCAN": 689.89, "HSE06": 689.84, "PBEsol": 689.93}, "shifts": [{"from": "free ClF3's F bonded to Cl (the mean of 3 such atoms, at 693.16 eV in r²SCAN, which lie from 692.35 to 694.77)", "eV": {"r²SCAN": -3.27, "HSE06": -3.28, "PBEsol": -3.24}, "initial-state_part_in_r²SCAN_eV": -1.88, "final-state_part_in_r²SCAN_eV": -1.39}], "in_r²SCAN": {"bader_charge_without_and_with_the_hole_e": [-0.67, 0.03], "species'_gain_of_bader_electrons_with_the_hole": 0.22, "correction_for_the_hole's_images_already_included_eV": 3.18}}, {"line": "F 1s", "atom": "F3", "which_is": "F in ClF2, bonded to Cl", "atoms_like_it_with_itself": 1, "bond_lengths_ang": {"Cl": [1.71]}, "height_over_the_clean_face's_outermost_heavy_atom_ang": 3.3, "binding_energy_eV": {"r²SCAN": 690.4, "HSE06": 690.37, "PBEsol": 690.43}, "shifts": [{"from": "free ClF3's F bonded to Cl (the mean of 3 such atoms, at 693.16 eV in r²SCAN, which lie from 692.35 to 694.77)", "eV": {"HSE06": -2.74, "PBEsol": -2.75}, "initial-state_part_in_r²SCAN_eV": -0.8, "final-state_part_in_r²SCAN_eV": -1.96}], "in_r²SCAN": {"bader_charge_without_and_with_the_hole_e": [-0.45, 0.1], "species'_gain_of_bader_electrons_with_the_hole": 0.39, "correction_for_the_hole's_images_already_included_eV": 3.45}}, {"line": "F 1s", "atom": "F4", "which_is": "F in ClF2, bonded to Cl", "atoms_like_it_with_itself": 1, "bond_lengths_ang": {"Cl": [1.65]}, "height_over_the_clean_face's_outermost_heavy_atom_ang": 1.5, "rerun": "So r²SCAN and HSE06 were run again from r²SCAN's own ground state, which stops sooner, with less of that transfer, and those are the values here. Where a transfer is real, the first value may be the better one. PBEsol's correction for the images takes the new dipole too. At first r²SCAN gave 692.34 eV.", "doubt": "Its energy was slow to settle, probably as electrons drifted into a level that the hole pulls down. So every functional's value may include some or all of that transfer, and a measured line may be split, or lie higher. ", "binding_energy_eV": {"r²SCAN": 692.57, "HSE06": 692.76, "PBEsol": 692.37}, "shifts": [{"from": "free ClF3's F bonded to Cl (the mean of 3 such atoms, at 693.16 eV in r²SCAN, which lie from 692.35 to 694.77)", "eV": {"HSE06": -0.35, "PBEsol": -0.81}, "initial-state_part_in_r²SCAN_eV": 1.16, "final-state_part_in_r²SCAN_eV": -1.75}], "in_r²SCAN": {"bader_charge_without_and_with_the_hole_e": [-0.41, 0.12], "species'_gain_of_bader_electrons_with_the_hole": 0.28, "correction_for_the_hole's_images_already_included_eV": 3.3}}, {"line": "Hf 4f7/2", "atom": "Hf5", "which_is": "surface Hf bonded to 4 O and 2 F, and to F of the species", "atoms_like_it_with_itself": 1, "bond_lengths_ang": {"O": [2.03, 2.08, 2.18, 2.32], "F": [2.09, 2.11], "species F": [1.97]}, "height_over_the_clean_face's_outermost_heavy_atom_ang": -1.0, "binding_energy_eV": {"r²SCAN": 22.95, "HSE06": 23.0, "PBEsol": 22.51}, "shifts": [{"from": "the substrate's own line", "eV": {"r²SCAN": 0.39, "HSE06": 0.41, "PBEsol": 0.37}, "initial-state_part_in_r²SCAN_eV": 0.04, "final-state_part_in_r²SCAN_eV": 0.35}], "in_r²SCAN": {"bader_charge_without_and_with_the_hole_e": [2.72, 2.9], "correction_for_the_hole's_images_already_included_eV": 2.97}}, {"line": "O 1s", "atom": "O6", "which_is": "surface O bonded to 2 Hf, and to Cl of the species", "atoms_like_it_with_itself": 1, "bond_lengths_ang": {"Hf": [2.07, 2.08], "species Cl": [1.85]}, "height_over_the_clean_face's_outermost_heavy_atom_ang": -0.2, "binding_energy_eV": {"r²SCAN": 537.01, "HSE06": 537.03, "PBEsol": 537.09}, "shifts": [{"from": "the substrate's own line", "eV": {"r²SCAN": 0.58, "HSE06": 0.55, "PBEsol": 0.57}, "initial-state_part_in_r²SCAN_eV": 0.53, "final-state_part_in_r²SCAN_eV": 0.05}], "in_r²SCAN": {"bader_charge_without_and_with_the_hole_e": [-1.03, -0.67], "correction_for_the_hole's_images_already_included_eV": 3.16}}], "agreement_of_the_functionals": {"shifts_whose_sign_they_agree_on": 6, "shifts_whose_sign_they_disagree_on": 0, "their_mean_span": "0.14 eV, or 8% of the shifts' mean size"}, "clean_face's_top_atoms'_binding_energies_in_r²SCAN_eV": ["F bonded to 2 Hf, 0.0 Å deep: 690.91", "Hf bonded to 4 O and 2 F, 1.1 Å deep: 22.73", "O bonded to 2 Hf, 0.2 Å deep: 535.68", "Hf bonded to 5 O and 2 F, 1.4 Å deep: 22.87", "O bonded to 3 Hf, 1.7 Å deep: 536.38", "O bonded to 4 Hf, 2.5 Å deep: 536.84", "F bonded to 2 Hf, 0.6 Å deep: 691.46"], "structure": {"about": "In Å, with z along the outward normal. The atoms with lines are numbered, and the rest of the species and the slab's nearest atoms follow.", "cell_ang": [[10.179, 0.0, 0.0], [0.0, 10.368, 0.0], [0.0, 0.0, 24.0]], "atoms": ["Cl1 0.00 0.00 0.00", "F2 2.14 -0.72 -0.78", "F3 -0.12 0.15 1.70", "F4 -1.56 0.51 -0.09", "Hf5 1.53 -1.20 -2.59", "O6 -0.08 -0.13 -1.84", "O 2.77 0.20 -3.39", "Hf -0.68 1.37 -3.14", "F 3.13 -2.53 -2.36", "F 0.42 -2.70 -1.60", "O 0.93 -2.69 -4.06", "O 0.41 -0.14 -4.32", "F 0.47 2.41 -1.71", "O -2.35 0.23 -3.42", "F -1.99 -2.41 -2.29", "F -1.98 2.79 -2.29", "O 5.30 -0.04 -1.86", "Hf -0.59 -3.87 -3.02", "Hf 2.01 0.93 -5.29", "Hf -0.20 -1.68 -5.70"]}, "run_times": ["the ground state of a slab in VASP, in PBEsol and then r²SCAN and then HSE06, with its answer to a field (108 atoms): 3,614 s on 16 vCPUs (AMD EPYC).", "a core hole of a slab in VASP, in PBEsol and then r²SCAN and then HSE06, 6 runs (108 atoms): 1,476 to 2,827 s each on 16 vCPUs (AMD EPYC, Intel Xeon).", "a core hole of a slab in VASP, in r²SCAN and then HSE06, 2 runs (108 atoms): 1,333 to 1,675 s each on 16 vCPUs (AMD EPYC, Intel Xeon)."]}